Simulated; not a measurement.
{"material": "LaPt₅ on β-Ga₂O₃(100)", "family": "contacts to zinc oxide and gallium oxide", "design": {"semiconductor": "beta-Ga2O3", "face": "(100)", "contact": "LaPt5"}, "name": "LaPt₅ on β-Ga₂O₃(100)", "semiconductor": "beta-Ga2O3", "semiconductor_face": "(100)", "contact": "LaPt5", "contact_structure": "relaxed from COD 1523073", "contact_space_group": "P6/mmm", "spin": "none, so any magnetic order is left out", "terminating_element": null, "segregated_element": null, "method": "Periodic cells of alternating semiconductor and contact, each with two interfaces and its own orientation of the contact, which takes the strain. The learned potential PET-MAD chose each cell's endings and arrangement. The DFT code then relaxed all but the semiconductor's middle in r²SCAN (PAW, 480 eV). A barrier joins r²SCAN's Fermi level to the bulk's HSE06 band edges through the electrostatic potential in that middle. It and the interface energy are means of the cell's two interfaces. The interface energy is against the bulk semiconductor and the strained contact, whose strain energy is the learned potential's, at the chemical potentials given, which are in the middle of any range that is left free, and against the pure element for any added atoms. That with no reservoir has each cell at the potentials that favour it least, of those that the two crystals allow. A relaxation has settled once its forces are under 0.12 eV/Å and the next step promises under 0.03 eV, or once they are under 0.35 eV/Å and two steps have gained under 0.03 eV.", "check_against_measurements": {"summary": "This method failed its comparison with measurements on such contacts. Against published electron barriers of 28 contacts on ZnO and β-Ga₂O₃, it was 0.57 eV off (root mean square), and 0.28 eV too low on average. The difference between two contacts was 0.75 eV off, which is worse than the 0.25 eV of predicting none, as it makes barriers vary with the metal far more than measured ones do. Compounds and interface energies are unchecked. That comparison came before the search was made to favour stoichiometric faces, and a rerun of most of its cases was still worse than predicting none. The calculated gaps of ZnO and β-Ga₂O₃ are only 2.50 and 4.19 eV, against a measured 3.35 (as quoted in Allen's thesis, University of Canterbury, 2008) and 4.88 (as quoted by Mock et al., Physical Review B 96, 245205, 2017), so hole barriers are probably too low. So these values are this method's, and aren't known to be a real contact's.", "properties": {}}, "notes": ["with one cell, the barrier is that of the arrangement found, and another search could give a different one", "every interface is clean and at 0 K; the search lets the outer 3 to 4 Å of each crystal mix, which for a reactive metal can take up most or all of the contact, as that may be only 11 Å thick", "the search is short and can miss the lowest arrangement, and the barriers have no image lowering or band bending", "the k-mesh is shifted to leave out the zone's centre, so states at a band's very edge aren't sampled; a negative barrier means that the Fermi level lies in the band, and its size is rough", "in choosing the cells, any more or less O than a stoichiometric face has was priced at whichever end of the semiconductor's range of chemical potentials favours it least"], "caution": "Some of these results are doubtful; see the notes after them.", "electron_barrier_eV": 0.41, "hole_barrier_eV": 3.78, "hse06_band_gap_eV": 4.19, "interface_energy_J_per_m2": 0.56, "interface_energy_with_no_reservoir_J_per_m2": 1.65, "values_are": "means over the cells", "cells_without_a_result": 0, "barrier_standard_error_eV": 0.27, "barrier_standard_error_is": "from the 0.27 eV by which such a contact's cells usually scatter", "chemical_potentials_against_the_elements_eV": {"Ga": -2.61, "O": -1.74, "La": -2.51, "Pt": -0.5}, "cells": [{"contact_face": "(10-10)", "contact_strains_percent": [5.3, -6.3], "area_angstrom2": 70.6, "formula": "Ga62La13O93Pt46", "electron_barrier_eV": 0.41, "hole_barrier_eV": 3.78, "interface_energy_J_per_m2": 0.56, "rough_electron_barriers_at_the_semiconductors_upper_and_lower_faces_from_the_field_in_its_middle_eV": [0.22, 0.59], "k_mesh": [4, 4, 1], "largest_force_eV_per_angstrom": 0.088, "relaxation_settled": true, "thickest_mixed_layer_angstrom": 1.1, "contact_atoms": 59, "contact_atoms_over_3.6_angstrom_from_the_semiconductors": 43, "structure_from_the_learned_potential": {"lattice_angstrom": [[3.038, 5.808, 0.0], [-9.115, 5.808, 0.0], [-4.06, 1.999, 40.105]], "species": ["Pt", "Pt", "Pt", "Pt", "Pt", "Pt", "Pt", "Pt", "Pt", "Pt", "Pt", "Pt", "La", "La", "Pt", "La", "Pt", "O", "O", "La", "O", "O", "O", "Ga", "Ga", "Ga", "Ga", "Ga", "Ga", "O", "O", "O", "O", "O", "O", "O", "O", "Ga", "Ga", "Ga", "Ga", "Ga", "Ga", "Ga", "Ga", "O", "O", "O", "O", "O", "O", "O", "O", "O", "O", "O", "O", "O", "O", "O", "O", "Ga", "Ga", "Ga", "Ga", "Ga", "Ga", "Ga", "Ga", "O", "O", "O", "O", "O", "O", "O", "O", "Ga", "Ga", "Ga", "Ga", "Ga", "Ga", "Ga", "Ga", "O", "O", "O", "O", "O", "O", "O", "O", "O", "O", "O", "O", "O", "O", "O", "O", "Ga", "Ga", "Ga", "Ga", "Ga", "Ga", "Ga", "Ga", "O", "O", "O", "O", "O", "O", "O", "O", "Ga", "Ga", "Ga", "Ga", "Ga", "Ga", "Ga", "Ga", "O", "O", "O", "O", "O", "O", "O", "O", "O", "O", "O", "O", "O", "O", "O", "O", "Ga", "Ga", "Ga", "Ga", "Ga", "Ga", "Ga", "Ga", "O", "O", "O", "O", "O", "O", "O", "O", "Ga", "Ga", "Ga", "Ga", "Ga", "Ga", "O", "O", "Ga", "O", "O", "O", "O", "O", "O", "La", "Pt", "Pt", "La", "La", "Ga", "Pt", "Pt", "Pt", "Pt", "Pt", "Pt", "Pt", "Pt", "Pt", "Pt", "Pt", "Pt", "La", "La", "La", "Pt", "Pt", "Pt", "Pt", "Pt", "Pt", "Pt", "Pt", "Pt", "Pt", "Pt", "Pt", "Pt", "Pt", "Pt", "La", "La", "La", "Pt", "Pt", "Pt"], "cartesian_positions_angstrom": [[-2.561, 4.35, -16.186], [-0.506, 0.485, -16.155], [-4.752, 8.107, -15.89], [-4.93, 5.626, -15.219], [-2.348, 6.737, -15.174], [-7.438, 4.74, -15.154], [-0.332, 2.898, -15.176], [-6.987, 9.754, -15.131], [-2.9, 2.01, -15.089], [-7.135, 7.225, -14.71], [-0.041, 5.343, -14.412], [-2.398, 9.105, -14.181], [-2.839, 4.517, -13.218], [-0.418, 0.619, -13.078], [-1.11, 7.182, -12.584], [-6.292, 8.567, -12.293], [0.18, 4.84, -11.877], [-5.05, 10.469, -11.53], [-4.557, 7.271, -11.405], [-3.097, 9.111, -11.303], [-7.939, 7.347, -11.223], [-3.942, 4.36, -11.097], [-1.464, 1.81, -10.904], [-3.183, 2.555, -10.647], [0.029, 2.91, -10.567], [-1.398, 5.927, -10.22], [-4.42, 5.957, -10.144], [-7.72, 5.864, -10.136], [1.421, 5.747, -10.009], [-6.073, 5.658, -9.343], [-2.902, 5.936, -9.101], [-0.062, 0.065, -9.023], [-6.1, 8.676, -9.009], [-3.022, 8.672, -8.96], [-0.042, 6.036, -8.908], [-3.044, 2.965, -8.836], [0.016, 2.921, -8.729], [-4.594, 8.735, -7.978], [-4.617, 2.939, -7.825], [-7.48, 8.749, -7.824], [-1.537, 2.943, -7.737], [-6.078, 5.76, -7.067], [-3.031, 5.803, -7.092], [-6.063, 11.559, -7.049], [-0.004, 5.75, -7.015], [-4.561, 4.599, -7.087], [-4.535, 10.357, -7.096], [1.538, 4.557, -6.971], [-1.544, 4.573, -6.946], [-4.576, 7.151, -6.967], [-7.556, 7.124, -6.916], [-1.543, 7.178, -6.858], [-1.512, 1.338, -6.849], [-3.067, 5.966, -5.074], [-0.002, 5.964, -5.054], [-6.069, 5.958, -5.074], [0.028, 0.15, -5.069], [-3.038, 8.578, -4.931], [-3.038, 2.77, -4.931], [-6.076, 8.578, -4.931], [0.0, 2.77, -4.931], [-1.519, 7.369, -4.864], [-1.519, 1.561, -4.864], [-4.557, 7.369, -4.864], [-7.596, 7.369, -4.864], [-3.038, 4.38, -4.054], [0.0, 4.38, -4.054], [-6.076, 4.38, -4.054], [-6.076, 10.188, -4.054], [-1.519, 4.423, -3.02], [1.519, 4.423, -3.02], [-4.557, 4.423, -3.02], [-4.557, 10.231, -3.02], [-1.519, 7.234, -2.931], [-1.519, 1.426, -2.931], [-4.557, 7.234, -2.931], [-7.596, 7.234, -2.931], [0.0, 7.276, -1.897], [0.0, 1.469, -1.897], [-3.038, 7.276, -1.897], [-6.076, 7.276, -1.897], [-1.519, 4.288, -1.087], [1.519, 4.288, -1.087], [-4.557, 4.288, -1.087], [-4.557, 10.096, -1.087], [0.0, 3.079, -1.02], [-6.076, 8.886, -1.02], [-3.038, 3.079, -1.02], [-3.038, 8.886, -1.02], [0.0, 5.69, -0.913], [-6.076, 11.498, -0.913], [-3.038, 5.69, -0.913], [-6.076, 5.69, -0.913], [-1.519, 4.504, 0.913], [1.519, 4.504, 0.913], [-4.557, 4.504, 0.913], [-4.557, 10.312, 0.913], [-1.519, 7.116, 1.02], [-1.519, 1.308, 1.02], [-4.557, 7.116, 1.02], [-7.596, 7.116, 1.02], [0.0, 5.907, 1.087], [0.0, 0.099, 1.087], [-3.038, 5.907, 1.087], [-6.076, 5.907, 1.087], [-1.519, 2.918, 1.897], [1.519, 2.918, 1.897], [-4.557, 2.918, 1.897], [-4.557, 8.726, 1.897], [0.0, 2.961, 2.931], [-6.076, 8.769, 2.931], [-3.038, 2.961, 2.931], [-3.038, 8.769, 2.931], [0.0, 5.772, 3.02], [-6.076, 11.58, 3.02], [-3.038, 5.772, 3.02], [-6.076, 5.772, 3.02], [1.519, 5.814, 4.054], [-7.596, 5.814, 4.054], [-1.519, 5.814, 4.054], [-4.557, 5.814, 4.054], [0.0, 2.826, 4.864], [-6.076, 8.634, 4.864], [-3.038, 2.826, 4.864], [-3.038, 8.634, 4.864], [-7.596, 7.424, 4.931], [-4.557, 7.424, 4.931], [-1.519, 1.616, 4.931], [-1.519, 7.424, 4.931], [1.529, 4.237, 5.071], [-4.567, 10.044, 5.07], [-1.51, 4.237, 5.071], [-4.566, 4.237, 5.059], [-3.047, 3.064, 6.875], [-3.043, 8.858, 6.897], [0.028, 3.041, 6.9], [-6.091, 8.836, 6.924], [-3.044, 5.673, 7.005], [-6.092, 5.684, 7.016], [0.022, 5.636, 7.022], [-6.082, 11.442, 7.066], [-4.573, 4.478, 7.013], [-1.524, 4.466, 7.028], [-4.552, 10.25, 7.028], [1.527, 4.412, 7.054], [-0.035, 7.28, 7.804], [0.052, 1.463, 7.854], [-3.116, 7.282, 7.897], [-6.011, 7.265, 7.954], [-1.522, 1.553, 8.823], [-1.541, 7.275, 8.896], [-4.563, 4.338, 8.961], [-1.505, 4.358, 8.975], [-4.563, 10.127, 8.972], [-4.545, 7.308, 9.041], [-7.577, 7.294, 9.01], [1.503, 4.212, 9.093], [-3.05, 4.455, 9.951], [-6.082, 4.211, 9.974], [-6.052, 10.179, 10.02], [-0.033, 4.355, 10.072], [-1.576, 1.573, 10.682], [-1.513, 7.26, 10.798], [-0.17, 0.257, 10.858], [0.036, 6.036, 10.904], [-7.581, 6.964, 10.881], [-3.076, 2.826, 10.939], [-6.143, 5.709, 11.054], [-2.807, 8.607, 11.143], [-2.776, 5.742, 11.273], [-0.448, 3.048, 11.337], [-5.547, 9.39, 11.592], [-4.604, 7.319, 12.074], [-7.934, 8.129, 12.945], [-0.026, 6.478, 13.081], [-2.145, 3.758, 13.127], [-6.165, 11.054, 13.267], [-5.761, 4.304, 13.222], [-1.716, 8.203, 14.267], [-6.52, 6.358, 14.309], [0.403, 4.347, 14.644], [-4.329, 4.814, 15.272], [-3.921, 9.768, 15.374], [-6.442, 8.718, 15.376], [-1.817, 5.883, 15.416], [0.696, 6.788, 15.527], [0.187, 1.955, 15.539], [-4.155, 7.276, 16.017], [-2.131, 3.43, 16.281], [-6.144, 11.129, 16.362], [-1.695, 8.267, 17.667], [-6.617, 6.311, 17.711], [0.406, 4.372, 17.823], [-3.203, 5.401, 17.734], [-5.127, 9.136, 17.762], [-1.114, 1.468, 17.848], [-4.138, 7.272, 19.33], [-6.096, 11.149, 19.306], [-2.219, 3.414, 19.223], [0.658, 6.825, 20.17], [-4.419, 4.849, 20.137], [-6.422, 8.724, 20.145], [-1.863, 5.805, 20.134], [-3.885, 9.704, 20.118], [0.14, 1.945, 20.216], [-1.603, 8.226, 20.982], [-6.731, 6.31, 21.009], [0.464, 4.394, 20.945], [-2.06, 3.378, 22.376], [-4.124, 7.28, 22.446], [-6.232, 11.172, 22.604], [-0.596, 6.24, 22.534], [-5.722, 4.338, 22.505], [-7.679, 8.333, 22.54]]}, "structure_relaxed_in_r2scan": {"lattice_angstrom": [[3.038, 5.808, 0.0], [-9.115, 5.808, 0.0], [-4.007, 1.944, 40.108]], "species": ["Pt", "Pt", "Pt", "Pt", "Pt", "Pt", "Pt", "Pt", "Pt", "Pt", "Pt", "Pt", "La", "La", "Pt", "La", "Pt", "O", "O", "La", "O", "O", "O", "Ga", "Ga", "Ga", "Ga", "Ga", "Ga", "O", "O", "O", "O", "O", "O", "O", "O", "Ga", "Ga", "Ga", "Ga", "Ga", "Ga", "Ga", "Ga", "O", "O", "O", "O", "O", "O", "O", "O", "O", "O", "O", "O", "O", "O", "O", "O", "Ga", "Ga", "Ga", "Ga", "Ga", "Ga", "Ga", "Ga", "O", "O", "O", "O", "O", "O", "O", "O", "Ga", "Ga", "Ga", "Ga", "Ga", "Ga", "Ga", "Ga", "O", "O", "O", "O", "O", "O", "O", "O", "O", "O", "O", "O", "O", "O", "O", "O", "Ga", "Ga", "Ga", "Ga", "Ga", "Ga", "Ga", "Ga", "O", "O", "O", "O", "O", "O", "O", "O", "Ga", "Ga", "Ga", "Ga", "Ga", "Ga", "Ga", "Ga", "O", "O", "O", "O", "O", "O", "O", "O", "O", "O", "O", "O", "O", "O", "O", "O", "Ga", "Ga", "Ga", "Ga", "Ga", "Ga", "Ga", "Ga", "O", "O", "O", "O", "O", "O", "O", "O", "Ga", "Ga", "Ga", "Ga", "Ga", "Ga", "O", "O", "Ga", "O", "O", "O", "O", "O", "O", "La", "Pt", "Pt", "La", "La", "Ga", "Pt", "Pt", "Pt", "Pt", "Pt", "Pt", "Pt", "Pt", "Pt", "Pt", "Pt", "Pt", "La", "La", "La", "Pt", "Pt", "Pt", "Pt", "Pt", "Pt", "Pt", "Pt", "Pt", "Pt", "Pt", "Pt", "Pt", "Pt", "Pt", "La", "La", "La", "Pt", "Pt", "Pt"], "cartesian_positions_angstrom": [[-2.576, 4.375, -16.131], [-0.613, 0.502, -16.115], [-4.751, 8.161, -15.989], [-4.962, 5.684, -15.264], [-2.365, 6.778, -15.175], [-7.472, 4.771, -15.149], [-0.338, 2.919, -15.23], [-7.01, 9.76, -15.122], [-2.902, 2.02, -15.078], [-7.122, 7.242, -14.645], [-0.109, 5.343, -14.422], [-2.361, 9.154, -14.214], [-2.961, 4.665, -13.169], [-0.41, 0.646, -13.075], [-1.032, 7.208, -12.596], [-6.312, 8.568, -12.233], [0.195, 4.796, -11.89], [-4.982, 10.434, -11.453], [-4.584, 7.207, -11.37], [-3.085, 9.034, -11.329], [-7.918, 7.323, -11.15], [-4.04, 4.364, -11.025], [-1.431, 1.739, -10.834], [-3.143, 2.54, -10.649], [0.018, 2.896, -10.546], [-1.416, 5.814, -10.235], [-4.449, 5.941, -10.056], [-7.709, 5.834, -10.064], [1.436, 5.715, -10.013], [-6.087, 5.743, -9.182], [-2.915, 5.949, -9.042], [-0.062, 0.035, -8.97], [-6.094, 8.69, -8.954], [-3.025, 8.712, -8.945], [-0.043, 5.984, -8.904], [-3.036, 2.946, -8.823], [0.027, 2.92, -8.703], [-4.582, 8.744, -7.946], [-4.611, 2.939, -7.829], [-7.482, 8.753, -7.791], [-1.534, 2.943, -7.732], [-6.075, 5.758, -7.082], [-3.028, 5.795, -7.082], [-6.068, 11.548, -7.03], [-0.007, 5.75, -7.019], [-4.554, 4.585, -7.039], [-4.537, 10.35, -7.027], [1.53, 4.551, -6.914], [-1.542, 4.564, -6.911], [-4.566, 7.156, -6.924], [-7.567, 7.126, -6.876], [-1.536, 7.179, -6.84], [-1.516, 1.338, -6.829], [-3.058, 5.972, -5.043], [-0.005, 5.971, -5.027], [-6.067, 5.964, -5.048], [0.02, 0.159, -5.034], [-3.038, 8.578, -4.931], [-3.038, 2.77, -4.931], [-6.076, 8.578, -4.931], [0.0, 2.77, -4.931], [-1.519, 7.369, -4.864], [-1.519, 1.561, -4.864], [-4.557, 7.369, -4.864], [-7.596, 7.369, -4.864], [-3.038, 4.38, -4.054], [0.0, 4.38, -4.054], [-6.076, 4.38, -4.054], [-6.076, 10.188, -4.054], [-1.519, 4.423, -3.02], [1.519, 4.423, -3.02], [-4.557, 4.423, -3.02], [-4.557, 10.231, -3.02], [-1.519, 7.234, -2.931], [-1.519, 1.426, -2.931], [-4.557, 7.234, -2.931], [-7.596, 7.234, -2.931], [0.0, 7.276, -1.897], [0.0, 1.469, -1.897], [-3.038, 7.276, -1.897], [-6.076, 7.276, -1.897], [-1.519, 4.288, -1.087], [1.519, 4.288, -1.087], [-4.557, 4.288, -1.087], [-4.557, 10.096, -1.087], [0.0, 3.079, -1.02], [-6.076, 8.886, -1.02], [-3.038, 3.079, -1.02], [-3.038, 8.886, -1.02], [0.0, 5.69, -0.913], [-6.076, 11.498, -0.913], [-3.038, 5.69, -0.913], [-6.076, 5.69, -0.913], [-1.519, 4.504, 0.913], [1.519, 4.504, 0.913], [-4.557, 4.504, 0.913], [-4.557, 10.312, 0.913], [-1.519, 7.116, 1.02], [-1.519, 1.308, 1.02], [-4.557, 7.116, 1.02], [-7.596, 7.116, 1.02], [0.0, 5.907, 1.087], [0.0, 0.099, 1.087], [-3.038, 5.907, 1.087], [-6.076, 5.907, 1.087], [-1.519, 2.918, 1.897], [1.519, 2.918, 1.897], [-4.557, 2.918, 1.897], [-4.557, 8.726, 1.897], [0.0, 2.961, 2.931], [-6.076, 8.769, 2.931], [-3.038, 2.961, 2.931], [-3.038, 8.769, 2.931], [0.0, 5.772, 3.02], [-6.076, 11.58, 3.02], [-3.038, 5.772, 3.02], [-6.076, 5.772, 3.02], [1.519, 5.814, 4.054], [-7.596, 5.814, 4.054], [-1.519, 5.814, 4.054], [-4.557, 5.814, 4.054], [0.0, 2.826, 4.864], [-6.076, 8.634, 4.864], [-3.038, 2.826, 4.864], [-3.038, 8.634, 4.864], [-7.596, 7.424, 4.931], [-4.557, 7.424, 4.931], [-1.519, 1.616, 4.931], [-1.519, 7.424, 4.931], [1.524, 4.232, 5.046], [-4.565, 10.037, 5.043], [-1.515, 4.231, 5.046], [-4.566, 4.232, 5.036], [-3.056, 3.061, 6.851], [-3.04, 8.859, 6.872], [0.025, 3.046, 6.871], [-6.092, 8.839, 6.891], [-3.047, 5.682, 6.969], [-6.092, 5.682, 6.983], [0.012, 5.644, 6.99], [-6.08, 11.445, 7.011], [-4.572, 4.48, 7.017], [-1.532, 4.47, 7.022], [-4.551, 10.247, 7.027], [1.525, 4.419, 7.053], [-0.055, 7.279, 7.805], [0.05, 1.457, 7.829], [-3.11, 7.281, 7.898], [-6.023, 7.264, 7.938], [-1.526, 1.546, 8.777], [-1.548, 7.288, 8.903], [-4.562, 4.346, 8.948], [-1.525, 4.367, 8.943], [-4.564, 10.142, 8.955], [-4.553, 7.325, 8.996], [-7.588, 7.292, 8.968], [1.509, 4.233, 9.058], [-3.054, 4.455, 9.965], [-6.084, 4.239, 9.979], [-6.053, 10.194, 10.019], [-0.044, 4.36, 10.032], [-1.577, 1.577, 10.634], [-1.512, 7.281, 10.837], [-0.167, 0.28, 10.841], [0.06, 6.031, 10.852], [-7.563, 7.001, 10.875], [-3.073, 2.823, 10.918], [-6.124, 5.743, 11.031], [-2.8, 8.66, 11.18], [-2.788, 5.779, 11.237], [-0.478, 3.055, 11.272], [-5.53, 9.406, 11.577], [-4.6, 7.328, 12.104], [-7.878, 8.107, 12.996], [-0.127, 6.426, 13.046], [-2.067, 3.63, 13.177], [-6.158, 11.056, 13.265], [-5.672, 4.253, 13.181], [-1.671, 8.179, 14.325], [-6.492, 6.29, 14.302], [0.481, 4.332, 14.647], [-4.337, 4.795, 15.349], [-3.909, 9.693, 15.316], [-6.412, 8.66, 15.363], [-1.808, 5.823, 15.351], [0.688, 6.774, 15.508], [0.179, 1.953, 15.559], [-4.151, 7.247, 16.106], [-2.121, 3.402, 16.303], [-6.142, 11.103, 16.317], [-1.659, 8.245, 17.706], [-6.641, 6.292, 17.736], [0.419, 4.343, 17.867], [-3.134, 5.373, 17.75], [-5.133, 9.147, 17.751], [-1.133, 1.418, 17.842], [-4.139, 7.254, 19.282], [-6.106, 11.127, 19.307], [-2.176, 3.387, 19.262], [0.666, 6.789, 20.191], [-4.407, 4.845, 20.147], [-6.411, 8.707, 20.147], [-1.855, 5.796, 20.14], [-3.884, 9.682, 20.113], [0.159, 1.933, 20.191], [-1.607, 8.22, 20.981], [-6.699, 6.289, 20.995], [0.449, 4.364, 21.025], [-2.108, 3.388, 22.401], [-4.121, 7.266, 22.419], [-6.184, 11.152, 22.561], [-0.608, 6.261, 22.553], [-5.73, 4.32, 22.512], [-7.628, 8.274, 22.534]]}}], "notes_on_the_results": {"notes": ["in cell 1 one or more of the contact's atoms have at least four O neighbours, as in their oxide, which the mixed layer's thickness can miss; the barrier is that of this reacted interface", "at electron barriers under 0.31 eV the Fermi level is inside r²SCAN's own conduction band, whose electrons may hold the barrier up", "the search could add or remove atoms at the chemical potentials given, as if from a reservoir, and the interface energy includes what that gained; had the two crystals been their only source, with pure elements left over, the same cells would give 1.65 J/m², or less if those elements reacted in turn", "the valence edge is the highest level on the k-mesh, without spin–orbit coupling, so the gap and the hole barrier may be a little over this method's converged values"]}, "run_times": ["structure search with the learned potential PET-MAD (214 atoms): 885 s on 16 vCPUs (AMD EPYC).", "r²SCAN relaxation (214 atoms): 1,079 s on 16 vCPUs (Intel Xeon).", "r²SCAN single point (214 atoms): 377 s on 60 vCPUs (AMD EPYC)."]}